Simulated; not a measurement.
{"title": "Ru dissolved in Nb₄N₃", "series": ["Guests in Nb₄N₃, between the sites", "Guests in Nb₄N₃, on the N site", "Guests in Nb₄N₃, on the Nb site", "Ru in conducting nitrides, between the sites", "Ru in conducting nitrides, on a metal's site", "Ru in conducting nitrides, on a non-metal's site"], "method": "Plane-wave PAW DFT in our DFT code, in a neutral periodic cell of the ideal crystal, of fixed size, at 0 K, with no zero-point energy or spin–orbit coupling. The learned potential PET-OMat-S 1.0 proposed starting structures, and gives none of the values. r²SCAN relaxed them with quicker settings: a 2×2×2 k-mesh, a smearing of 0.2 eV, coarser grids, larger cores for a host's late metals, and plane waves that fade out around 390 eV. r²SCAN's energies are single points at those structures, on a 6×6×6 mesh (interpolated from a coarser one) with that cutoff at 510 eV and a search for lower electronic and magnetic states, and are extrapolated from a smearing of 0.1 eV to none. PBEsol, RPBE and optB86b-vdW gave single points on the coarse mesh, with spin only where r²SCAN has moments and with those structures stretched to each one's own lattice, and take r²SCAN's correction for the mesh.", "definitions": "A solution energy is that of putting one guest atom in the crystal, and is positive where that costs energy. The guest comes from hexagonal close-packed Ru. A removed host atom goes to a reservoir at either of two limits. Each is where the host meets that pure element (body-centred cubic Nb; N₂ gas) or, if that comes first, where the other element's vacancies cost nothing. Each method has its own limits, which are named as in r²SCAN. These are outer bounds, which ignore antisites, the host's other compounds and any that the guest would form. A relaxation volume is by how much the defect would swell the crystal at a fixed shape (which the bulk modulus also assumes), from the cell's pressure. The strain energy is roughly what that swelling would take off the solution energy, and hasn't been taken off. A route's highest saddle includes the making of any vacancy, and so is its activation energy in equilibrium, along its easiest direction. Routes and sites that aren't listed aren't compared, and may be lower.", "known_errors": "These solution energies haven't been checked against measurements. Interstitials' barriers in compounds haven't been checked against measurements. In compounds, activation energies were on average 51% off the measured ones, and 9 of 10 were too high. That misses our mark for the values. In tests, a final mesh 1.6 times as dense moved 9 solution energies by 0.03 eV on average (0.9% of their size, and 0.06 eV at most). Cells of twice the size moved 15 solution energies by 0.05 eV on average (1.4% of their size, and 0.19 eV at most). VASP in our DFT code's place moved 9 solution energies by 0.01 eV on average (0.3% of their size, and 0.03 eV at most).", "host": {"name": "Nb₄N₃", "structure": "Nb₄N₃ type, which is rock salt with ordered vacancies on a quarter of the nitrogen sites", "space_group": "I4/mmm (139)", "r²SCAN lattice constants, Å": [4.396, 4.396, 8.615], "r²SCAN bulk modulus, GPa": 299, "supercell": "112 sites, at least 12.31 Å from their images", "formation energy, eV per atom": {"r²SCAN": -1.13, "PBEsol": -1.17, "RPBE": -0.84, "optB86b-vdW": -1.16}, "r²SCAN mean Bader charges, e": {"Nb": 1.36, "N": -1.82}, "r²SCAN chemical potentials, in eV from the pure elements'": {"Nb-rich (where N vacancies cost nothing)": {"Nb": -0.1, "N": -2.51}, "N-rich (where Nb vacancies cost nothing)": {"Nb": -1.73, "N": -0.34}}}, "sites": {"on the Nb site": {"solution energy, eV": {"against pure Nb": {"r²SCAN": 2.36, "PBEsol": 2.33, "RPBE": 2.24, "optB86b-vdW": 2.31}, "Nb-rich (where N vacancies cost nothing)": {"r²SCAN": 2.26, "PBEsol": 2.32, "RPBE": 2.16, "optB86b-vdW": 2.29}, "N-rich (where Nb vacancies cost nothing)": {"r²SCAN": 0.63, "PBEsol": 0.28, "RPBE": 0.79, "optB86b-vdW": 0.28}}, "agreement": "r²SCAN, PBEsol, RPBE and optB86b-vdW put its value against pure Nb from 2.24 to 2.36 eV, a spread of 5% of r²SCAN's value.", "in r²SCAN": {"guest's nearest atoms' distances, Å": {"N": [2.12, 2.12, 2.17, 2.17]}, "guest's Bader charge, e": 0.24, "guest's Bader volume, Å³": 15.4, "guest's moment, μB": 0.0, "relaxation volume, Å³": -2.8, "those distances in the perfect crystal, Å": {"N": [2.15, 2.15, 2.2, 2.2]}, "guest's distance from the site, Å": 0.01, "largest move of a host atom, Å": 0.05, "strain energy of the fixed cell, eV": 0.01, "atoms around the guest (x y z from it, Å)": "N 0.00 0.00 -2.12; N 0.00 0.00 2.12; N 2.17 0.00 -0.02; N -2.17 0.00 -0.02; Nb 0.00 2.17 2.08; Nb 0.00 -2.17 2.09; Nb 0.00 2.17 -2.11; Nb 0.00 -2.17 -2.11; Nb -2.19 2.17 -0.01; Nb 2.19 -2.17 -0.01; Nb 2.19 2.17 -0.01; Nb -2.19 -2.17 -0.01; Nb 2.19 0.00 2.23; Nb -2.19 0.00 2.23; Nb 2.19 0.00 -2.26; Nb -2.19 0.00 -2.26", "each Wyckoff site's energy over the lowest, with the quicker settings, eV": [["4c", 0.0], ["4e", 0.68]]}}, "on the N site": {"solution energy, eV": {"against pure N": {"r²SCAN": 7.37, "PBEsol": 7.48, "RPBE": 6.44, "optB86b-vdW": 7.34}, "Nb-rich (where N vacancies cost nothing)": {"r²SCAN": 4.86, "PBEsol": 4.77, "RPBE": 4.59, "optB86b-vdW": 4.66}, "N-rich (where Nb vacancies cost nothing)": {"r²SCAN": 7.03, "PBEsol": 7.48, "RPBE": 6.42, "optB86b-vdW": 7.34}}, "agreement": "r²SCAN, PBEsol, RPBE and optB86b-vdW put its value against pure N from 6.44 to 7.48 eV, a spread of 14% of r²SCAN's value.", "in r²SCAN": {"guest's nearest atoms' distances, Å": {"Nb": [2.39, 2.39, 2.39, 2.39, 2.39, 2.39]}, "guest's Bader charge, e": -1.56, "guest's Bader volume, Å³": 17.9, "guest's moment, μB": 0.0, "relaxation volume, Å³": 16.4, "those distances in the perfect crystal, Å": {"Nb": [2.15, 2.15, 2.2, 2.2, 2.2, 2.2]}, "guest's distance from the site, Å": 0.0, "largest move of a host atom, Å": 0.23, "strain energy of the fixed cell, eV": 0.19, "atoms around the guest (x y z from it, Å)": "Nb 0.00 0.00 -2.39; Nb 0.00 0.00 2.39; Nb 2.39 0.00 -0.04; Nb -2.39 0.00 -0.04; Nb 0.00 2.39 0.04; Nb 0.00 -2.39 0.04; N 0.00 2.23 -2.19; N 2.23 0.00 2.19; N -2.23 0.00 2.19; N 0.00 -2.23 -2.19; N 2.22 2.22 0.00; N -2.22 2.22 0.00; N -2.22 -2.22 0.00; N 2.22 -2.22 0.00", "each Wyckoff site's energy over the lowest, with the quicker settings, eV": [["2a", 0.32], ["4d", 0.0]]}}, "added, as an interstitial": {"solution energy, eV": {"r²SCAN": 5.26, "PBEsol": 5.28, "RPBE": 5.08, "optB86b-vdW": 5.09}, "agreement": "r²SCAN, PBEsol, RPBE and optB86b-vdW put it from 5.08 to 5.28 eV, a spread of 4% of r²SCAN's value.", "in r²SCAN": {"form": "The guest lies off the sites, 2.07 Å from the nearest.", "guest's nearest atoms' distances, Å": {"Nb": [2.3, 2.3, 2.44, 2.44, 2.45, 2.45]}, "guest's Bader charge, e": -1.23, "guest's Bader volume, Å³": 16.5, "guest's moment, μB": 0.0, "relaxation volume, Å³": 16.0, "atoms around the guest (x y z from it, Å)": "Nb 0.00 0.00 -2.30; Nb 0.00 0.00 2.30; Nb -2.44 0.00 0.00; Nb 0.00 -2.44 0.00; Nb 0.00 2.45 0.00; Nb 2.45 0.00 0.00; N -2.23 0.00 2.17; N 0.00 -2.23 2.17; N 2.23 0.00 2.17; N 0.00 2.23 2.17; N -2.23 0.00 -2.17; N 0.00 2.23 -2.17; N 2.23 0.00 -2.17; N 0.00 -2.23 -2.17; N -2.22 2.22 0.00; N -2.22 -2.22 0.00; N 2.22 2.22 0.00; N 2.22 -2.22 0.00", "strain energy of the fixed cell, eV": 0.18}}}, "compared": {"Nb-rich (where N vacancies cost nothing)": {"lowest of these sites": {"r²SCAN": "Nb site", "PBEsol": "Nb site", "RPBE": "Nb site", "optB86b-vdW": "Nb site"}, "each route's highest saddle over the guest on its lowest site, eV": {"as an interstitial": {"r²SCAN": 6.16, "PBEsol": 6.54, "RPBE": 5.96, "optB86b-vdW": 6.33}, "by Nb vacancies": {"r²SCAN": 4.76, "PBEsol": 5.3, "RPBE": 4.3, "optB86b-vdW": 5.06}}, "lowest of these routes": {"r²SCAN": "by Nb vacancies", "PBEsol": "by Nb vacancies", "RPBE": "by Nb vacancies", "optB86b-vdW": "by Nb vacancies"}}, "N-rich (where Nb vacancies cost nothing)": {"lowest of these sites": {"r²SCAN": "Nb site", "PBEsol": "Nb site", "RPBE": "Nb site", "optB86b-vdW": "Nb site"}, "each route's highest saddle over the guest on its lowest site, or in a pair with a vacancy where that lies lower, eV": {"as an interstitial": {"r²SCAN": 7.91, "PBEsol": 8.58, "RPBE": 7.43, "optB86b-vdW": 8.4}, "by Nb vacancies": {"r²SCAN": 3.25, "PBEsol": 3.26, "RPBE": 3.03, "optB86b-vdW": 3.11}}, "such a pair's depth under the lowest site, with its vacancy paid for and with no clusters, eV": {"on Nb sites": {"r²SCAN": 0.11, "PBEsol": -0.06, "RPBE": 0.1, "optB86b-vdW": 0.06}}, "lowest of these routes": {"r²SCAN": "by Nb vacancies", "PBEsol": "by Nb vacancies", "RPBE": "by Nb vacancies", "optB86b-vdW": "by Nb vacancies"}}}, "run_times": ["r²SCAN relaxation of the perfect supercell, in our DFT code (112 atoms): 61 s on 16 vCPUs (AMD EPYC).", "r²SCAN single points at the full cutoff, on the fine mesh with a search for lower electronic states, and on the coarse mesh, in our DFT code, 5 runs (112 to 113 atoms): 855 to 1,561 s each on 16 vCPUs (AMD EPYC, Intel Xeon).", "single points in PBEsol, RPBE, optB86b-vdW, in our DFT code, 4 runs (112 to 113 atoms): 143 to 356 s each on 8 vCPUs (AMD EPYC).", "relaxations of a reference crystal or molecule in each functional, in our DFT code, 8 runs (1 to 7 atoms): 7 to 106 s each on 8 vCPUs (AMD EPYC).", "a search for single sites' forms with the learned potential PET-OMat-S 1.0, which only proposes structures, 2 runs (112 atoms): 226 to 281 s each on 4 vCPUs (AMD EPYC).", "r²SCAN relaxations of one site, in our DFT code, 2 runs (112 atoms): 530 to 597 s each on 8 vCPUs (AMD EPYC, Intel Xeon).", "a search for forms and paths with the learned potential PET-OMat-S 1.0, which only proposes structures, 2 runs (113 atoms): 1,798 to 2,343 s each on 8 vCPUs (AMD EPYC).", "a stretch of the search for the lowest path, which is many r²SCAN relaxations and elastic bands, in our DFT code, 9 runs (113 atoms): 2,142 to 3,726 s each on 16 vCPUs (AMD EPYC, Intel Xeon).", "single points in HSE06, in our DFT code (113 atoms): 43 s on one H200."]}